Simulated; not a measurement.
{"formula": "Bi2FeSbO8", "space_group": "Cmmm", "property": "magnetic ground state among collinear orders", "method": {"name": "r²SCAN", "program": "dft", "known_error": "On oxides and halides that come out as metals without a U in our tests, it told rightly whether a magnet has a net moment or is an antiferromagnet in 25 of 44, and gave moments to 32 of 38 that have no magnetic order. Its competing phases and elements may have used any of our builds. Put on one zero, their energies agreed within 0.13 meV per atom in nine of ten, but about one magnetic run in fifty ended in another state."}, "notes": ["The moments are spins alone, and a site's is that within a sphere whose radius is about 0.4 of its atom's shortest bond.", "The values with spin–orbit coupling rest on a further run, with no atom moved and the spins started along c. All the others leave it out.", "Plain r²SCAN's moments in the antiferromagnetic metals that we tested were about right where the measured ones are large, but 1 to 2 μB too high where those are about 2 μB or less. Plain r²SCAN also gives moments, small or large, to many metals that have no magnetic order.", "Without a U, r²SCAN can turn an insulating oxide or halide with moments into a metal."], "caution": "Some of these results are doubtful; see the notes after them.", "structure": {"cell": {"a": 6.831, "b": 6.959, "c": 6.627}, "sites": [["Bi", "4k", 0, 0, 0.2446], ["Fe", "2b", 0.5, 0, 0], ["Sb", "2c", 0.5, 0, 0.5], ["O", "4g", 0.2192, 0, 0], ["O", "4h", 0.2086, 0, 0.5], ["O", "8n", 0, 0.3198, 0.2613]], "relaxed_in": "r²SCAN", "starting_structure": "a calculated one from the Alexandria database"}, "values": {"magnetic_order": "antiferromagnetic", "kind_of_order_is_decided_in_this_method": false, "net_moment_μB_per_formula_unit": 0.0, "site_moments_μB": {"Bi": [0.05, -0.05], "Fe": [3.72, -3.72]}, "with_spin_orbit": {"sizes_of_spin_moments_μB": {"Fe": 3.71}}, "without_it_on_the_same_k_points": {"sizes_of_spin_moments_μB": {"Fe": 3.72}}, "list_of_orders": [{"order": "the ground state's order (spins opposed in none of the Fe–Fe pairs at 4.88 Å and all at 6.63 Å)", "energy_meV_per_magnetic_atom": -1.5}, {"order": "parallel spins", "energy_meV_per_magnetic_atom": 0}, {"order": "spins opposed in 1/4 of the Fe–Fe pairs at 4.88 Å and none at 6.63 Å", "energy_meV_per_magnetic_atom": 19.2}, {"order": "spins opposed in half of the Fe–Fe pairs at 4.88 Å and none at 6.63 Å", "energy_meV_per_magnetic_atom": 42}, {"order": "spins opposed in all of the Fe–Fe pairs at 4.88 Å and all at 6.63 Å", "energy_meV_per_magnetic_atom": 85}]}, "ground_state": {"method": "r²SCAN", "program": "dft", "energy_above_hull_meV_per_atom": 137}, "notes_on_the_results": {"notes": ["By their coarse meshes of k-points, the list's energies can be several meV off.", "In r²SCAN+U the crystal comes out ferromagnetic instead.", "The magnetic order is undecided, since the lowest states are too close to rank with confidence. One of them has a net moment of 4.0 μB per formula unit, and the values are for another. Spins are parallel out to 4.88 Å, and opposed in all of the Fe–Fe pairs at 6.63 Å and in none at 6.83 Å. The spins form alternating (001) layers, 6.6 Å apart.", "This is the lowest state found from eight collinear starts. The list's distances and energies, per Fe, are from rougher runs with fewer k-points, on the structure relaxed from parallel spins. With the two compared states relaxed and with the full k-points, this state lies 2.5 meV per Fe below parallel spins. The list leaves out further states, from +56 up."]}}